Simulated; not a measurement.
{"formula": "Mn2Nb3VO12", "space_group": "Pc", "property": "relaxed structure and formation energy", "method": {"name": "r²SCAN+U (U = 1.7 eV on Mn and 1 eV on V)", "program": "dft", "known_error": "On oxides and halides with a U in our tests, it missed measured formation enthalpies by 0.03 eV per atom and volumes by 1% on average. Its competing phases and elements may have used any of our builds. Put on one zero, their energies agreed within 0.13 meV per atom in nine of ten, but about one magnetic run in fifty ended in another state."}, "notes": ["A learned potential took the relaxation's first steps, and DFT finished it. No distortion of lower symmetry was looked for, except any that an order of spins or orbitals brings, so the crystal may be unstable against one.", "The hull is built from a list of measured and predicted phases of these elements, in the same method. Most of those were relaxed by a learned potential and then loosely by DFT, which in a few left the potential's cell as it was.", "The energies of the metals with a U, and of O₂, F₂ and Cl₂, each have a shift that is fitted to measured formation enthalpies.", "A label such as Mn1 counts that element's sites, in the structure's order.", "The formation energy is relative to Mn's fitted energy, bcc Nb, V's fitted energy and O₂'s fitted energy.", "Our list of phases has no other structure of this formula, so none was compared.", "In our tests on oxides of divalent Mn or Ni, the gap in r²SCAN with a U was mostly too narrow, by up to 1.8 eV.", "r²SCAN+U can choose the wrong magnetic order, or give one to a crystal that really has none."], "caution": "Some of these results are doubtful; see the notes after them.", "structure": {"cell": {"a": 14.296, "b": 5.731, "c": 5.009, "beta": 90.3}, "sites": [["Mn", "2a", 0, 0.1811, 0], ["Mn", "2a", 0.4871, 0.3173, 0.4928], ["Nb", "2a", 0.322, 0.1892, 0.9837], ["Nb", "2a", 0.6542, 0.1863, 1.0027], ["Nb", "2a", 0.8341, 0.3136, 0.5057], ["V", "2a", 0.1526, 0.3258, 0.4946], ["O", "2a", 0.0788, 0.1333, 0.3556], ["O", "2a", 0.0913, 0.4016, 0.7906], ["O", "2a", 0.2305, 0.3731, 0.1659], ["O", "2a", 0.2394, 0.1388, 0.6437], ["O", "2a", 0.3871, 0.0957, 0.2998], ["O", "2a", 0.4057, 0.3878, 0.838], ["O", "2a", 0.5727, 0.3861, 0.1516], ["O", "2a", 0.5903, 0.0991, 0.681], ["O", "2a", 0.7392, 0.1247, 0.3301], ["O", "2a", 0.7503, 0.376, 0.83], ["O", "2a", 0.8984, 0.3999, 0.1851], ["O", "2a", 0.9166, 0.1125, 0.6572]], "relaxed_in": "r²SCAN+U (U = 1.7 eV on Mn and 1 eV on V)", "before_relaxation": {"source": "a calculated one from the Open Quantum Materials Database", "space_group": "Pc", "cell": {"a": 14.33, "b": 5.737, "c": 5.032, "beta": 90.34}, "sites": [["Mn", "2a", 0, 0.1775, 0], ["Mn", "2a", 0.4859, 0.3182, 0.4909], ["Nb", "2a", 0.3208, 0.1887, 0.9818], ["Nb", "2a", 0.6525, 0.1886, 0.9965], ["Nb", "2a", 0.8336, 0.3118, 0.4992], ["V", "2a", 0.1518, 0.332, 0.4931], ["O", "2a", 0.0777, 0.1318, 0.3561], ["O", "2a", 0.0895, 0.4012, 0.7969], ["O", "2a", 0.2292, 0.3781, 0.1675], ["O", "2a", 0.2384, 0.1356, 0.6437], ["O", "2a", 0.3872, 0.0968, 0.3012], ["O", "2a", 0.4052, 0.3906, 0.8349], ["O", "2a", 0.5706, 0.3908, 0.1512], ["O", "2a", 0.587, 0.0986, 0.6747], ["O", "2a", 0.7377, 0.1212, 0.3231], ["O", "2a", 0.7488, 0.379, 0.8223], ["O", "2a", 0.8986, 0.3989, 0.1765], ["O", "2a", 0.9165, 0.1094, 0.6568]]}}, "values": {"formation_energy_eV_per_atom": -2.72, "energy_above_hull_meV_per_atom": 9, "band_gap_eV": 1.27, "gap_is_direct": false, "least_direct_gap_eV": 1.35, "density_g_per_cm3": 5.11, "volume_Å3_per_atom": 11.4, "magnetic_order": "ferrimagnetic", "kind_of_order_is_decided_in_this_method": false, "net_moment_μB_per_formula_unit": 5.0, "dimensions_of_bonding": 3, "is_polar": true, "nearest_neighbours_Å": {"V–O": 1.68, "Nb–O": 1.8, "Mn–O": 2.1}, "neighbours": {"Mn1 and Mn2": "6 O at 2.10 to 2.25 Å [MnO₆ octahedron, angles 77 to 108°]", "Nb1": "6 O (5 at 1.81 to 2.10 and 1 at 2.36 Å) [NbO₆ octahedron, uneven bonds, angles 75 to 108°]", "Nb2 and Nb3": "6 O at 1.80 to 2.33 Å [NbO₆ octahedron, uneven bonds, angles 75 to 107°]", "V": "6 O at 1.68 to 2.22 Å [VO₆ octahedron, uneven bonds, angles 74 to 102°]", "O1": "1 V at 1.68 Å and 2 Mn at 2.12 and 2.25 Å", "O2": "2 V at 1.78 and 2.06 Å and 1 Mn at 2.10 Å", "O3": "1 Nb at 1.92 Å and 2 V at 2.01 and 2.22 Å", "O4": "1 V at 1.80 Å and 2 Nb at 2.09 and 2.36 Å", "O5, O8 and O11": "2 Nb at 1.91 to 2.10 Å and 1 Mn at 2.13 to 2.15 Å", "O6, O7 and O12": "1 Nb at 1.80 to 1.81 Å and 2 Mn at 2.12 to 2.24 Å", "O9 and O10": "3 Nb (2 at 1.94 to 2.07 and 1 at 2.32 to 2.33 Å, the nearest two 132° apart)"}, "shortest_distances_of_other_pairs_Å": {"V–V": 3.2, "Mn–Mn": 3.25, "Nb–Nb": 3.29, "Mn–V": 3.39, "Mn–Nb": 3.49, "Nb–V": 3.52}, "lowest_mixture_of_other_formulas": [{"formula": "MnNb2O6", "space_group": "Pbcn", "share_of_atoms": 0.667, "formation_energy_eV_per_atom": -2.861, "structure_is_from": "the Materials Project"}, {"formula": "Mn2V2O7", "space_group": "C2/m", "share_of_atoms": 0.204, "formation_energy_eV_per_atom": -2.33}, {"formula": "NbVO5", "space_group": "Pnma", "share_of_atoms": 0.13, "formation_energy_eV_per_atom": -2.678, "structure_is_from": "the Materials Project"}], "energy_above_that_mixture_meV_per_atom": 9}, "notes_on_the_results": {"notes": ["Through its 6 O, Mn1 shares edges with 2 Mn, and corners with 4 Nb and 4 V. Through its 6 O, Mn2 shares edges with 2 Mn, and corners with 8 Nb. Through its 6 O, Nb1 shares edges with 2 Nb, and corners with 4 Mn and 4 V. Through their 6 O, Nb2 and Nb3 each share edges with 2 Nb, and corners with 4 Mn and 4 Nb (Nb–O–Nb 128 to 132°). Through its 6 O, V shares edges with 2 V, and corners with 4 Mn and 4 Nb.", "The magnetic order is undecided, since the lowest states are too close to rank with confidence.", "The gap depends on the order: in r²SCAN+U and on the same k-points, another state, with opposed spins and no net moment, has a gap that is 0.10 eV narrower.", "Occupations of the d shells' natural orbitals, out of 1 for each spin, with U = 1.7 eV on Mn and 1 eV on V: Mn1, majority 0.99 × 3, 0.96, 0.95 and minority 0.10, 0.09, 0.03 × 3; Mn2, majority 0.99 × 3, 0.97 × 2 and minority 0.09, 0.08, 0.03 × 3; V, majority 0.38, 0.37, 0.36, 0.31, 0.29 and minority 0.35, 0.34, 0.27, 0.23 × 2.", "The band gap is indirect, from the zone-boundary point k = (0.5, 0, −0.5) to the zone-boundary point k = (0.5, 0.5, 0). Both edges of the gap belong to the majority spin. The least direct gap within one spin lies at a point near k = (0.17, 0.47, −0.22). Here k is in the reciprocal axes of the conventional cell."]}, "run_times": {"relaxation_and_ground_state": ["The learned potential PET-OMat, first guess at the structure, which DFT may not use (36 atoms): 12 s on 4 vCPUs (AMD EPYC).", "r²SCAN+U single point, 42 runs (spin-polarised): from 15 s (36 atoms, 24 k-points, light settings) to 3.8 min (36 atoms, 100 k-points) on 16 vCPUs, summing to 38 min.", "r²SCAN+U relaxation, 3 runs (36 atoms, 24 k-points, spin-polarised): from 49 s (5 steps) to 73 s (8 steps) on 16 vCPUs (Intel Xeon), summing to 3.2 min.", "r²SCAN+U single point with band energies, 2 runs (36 atoms, 100 k-points, spin-polarised): 3.1 min (bands at 84 k-points) and 3.6 min (bands at 59 k-points) on 16 vCPUs (Intel Xeon).", "Together these used 13 vCPU-hours."]}}